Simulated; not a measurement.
{"formula": "TaZn2", "space_group": "P6_3/mmc", "property": "surface energy and work function", "of": {"face": "(1 0 -1 0)", "termination": "half a plane of Zn, with 2 Zn at 0.75 Å and Ta2Zn at 1.46 Å beneath it as cut"}, "method": {"name": "r²SCAN on a slab", "program": "dft", "known_error": "In our r²SCAN tests, work functions were 0.2 eV too low on average and up to 0.7 (37 faces of 16 crystals), and five elements' mean surface energies within 21% of measurement; compounds' are untested."}, "notes": ["The surface stress is rough: in our test on one face of a metal, it went from 0.8 to 1.9 N/m with the mesh and the thickness.", "The cut leaves half of one plane on each side, and a face that ends in a whole plane can have very different values.", "The cut breaks 34.8 Ta–Zn (2.90 to 2.94 Å), 24.9 Zn–Zn (2.50 to 2.59 Å) and 5.0 Ta–Ta (3.09 Å) bonds per nm², for the two new faces together.", "The slab is bare and stoichiometric. A learned potential (PET-OMat) chose its cut and starting positions, from which r²SCAN relaxed it. A reconstruction may have been missed, and no other thickness was tried.", "The values leave out spin–orbit coupling."], "structure": {"cell": {"a": 5.01, "c": 8.03}, "sites": [["Ta", "4f", "1/3", "2/3", 0.0679], ["Zn", "2a", 0, 0, 0], ["Zn", "6h", 0.8276, 0.6552, 0.25]], "relaxed_in": "r²SCAN", "starting_structure": "a calculated one from the Materials Project", "slab": {"atoms": 36, "thickness_A": 13.0, "surface_cell": {"a": 5.01, "b": 8.03, "gamma": 90.0}}}, "values": {"surface_energy_J_per_m2": 2.13, "work_function_eV": 4.49, "tensile_surface_stress_averaged_over_directions_N_per_m": 2.1, "outer_atoms_move_out_from_slab_middle_A": {"Zn": -0.29}}, "ground_state": {"method": "r²SCAN", "program": "dft", "energy_above_hull_meV_per_atom": 0, "magnetic_order": "none"}, "notes_on_the_results": {"notes": ["Another cut of this face gives 2.19 J/m², as the mean of its two sides."]}, "run_times": {"this_property": ["The learned potential PET-OMat, first guess at the structure, which DFT may not use (12 atoms): 10 s on 4 vCPUs (Intel Xeon).", "The learned potential PET-OMat, screening and relaxations of candidate slabs, 3 runs (at most 112 atoms): from 63 s (1 face) to 4.0 min (12 faces) on 16 vCPUs (AMD EPYC), summing to 6.5 min.", "r²SCAN relaxation in a fixed cell, 4 runs (cell with vacuum): from 24 s (24 atoms, 64 k-points, 5 steps) to 2.4 min (36 atoms, 40 k-points, 5 steps) on 16 vCPUs (Intel Xeon), summing to 4.7 min.", "r²SCAN single point, 5 runs: from 39 s (24 atoms, 121 k-points, cell with vacuum) to 96 s (36 atoms, 77 k-points, cell with vacuum) on 16 vCPUs (Intel Xeon), summing to 5.7 min.", "r²SCAN single point, 2 runs (12 atoms): 35 s (1,089 k-points) and 2.2 min (1,155 k-points) on 4 vCPUs (Intel Xeon).", "Together these used 4.7 vCPU-hours.", "These runs were for 4 cuts of its faces together."]}}